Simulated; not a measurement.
{"formula": "AgUO2(AsO4)", "space_group": "P-1", "property": "relaxed structure and formation energy", "method": {"name": "r²SCAN", "program": "dft", "known_error": "On compounds of Pa to Cm in our tests, with or without rVV10, it missed over 50 measured formation enthalpies by 0.07 to 0.08 eV per atom and 147 volumes by 2.2% on average. Its competing phases and elements may have used any of our builds. Put on one zero, their energies agreed within 0.13 meV per atom in nine of ten, but about one magnetic run in fifty ended in another state."}, "notes": ["A learned potential took the relaxation's first steps, and DFT finished it. No distortion of lower symmetry was looked for, except any that an order of spins or orbitals brings, so the crystal may be unstable against one.", "The values with spin–orbit coupling rest on a further run, with no atom moved. All the others leave it out. With Pa to Cm we haven't tested the coupling's effect on the formation energy against measurement, and it can differ much between functionals and between programs.", "The hull is built from a list of measured and predicted phases of these elements, in the same method. Most of those were relaxed by a learned potential and then loosely by DFT, which in a few left the potential's cell as it was.", "In our tests the cohesive energies of 22 transition metals missed by 0.4 eV per atom on average, and a compound carries its elements' errors in proportion.", "In our tests the cohesive energies of Th to Cm missed by up to 1 eV per atom.", "A label such as U1 counts that element's sites, in the structure's order.", "Our list of phases has no other structure of this formula, so none was compared.", "Uranium has no stable isotope, so this crystal is radioactive.", "Where empty 5f levels set the gap, that in r²SCAN can be far narrower than a hybrid functional's, and we haven't tested it against measurement.", "With spin–orbit coupling a gap in r²SCAN is usually too narrow, so it needn't be nearer the real one than the gap without."], "structure": {"cell": {"a": 5.493, "b": 5.846, "c": 9.547, "alpha": 92.22, "beta": 80.5, "gamma": 77.06}, "sites": [["Ag", "2i", 0.1041, 0.5292, 0.2095], ["U", "1a", 0, 0, 0], ["U", "1h", 0.5, 0.5, 0.5], ["As", "2i", 0.4308, 0.9851, 0.2677], ["O", "2i", 0.184, 0.6975, -0.0135], ["O", "2i", 0.1957, 0.569, 0.6173], ["O", "2i", 0.2438, 0.102, 0.1515], ["O", "2i", 0.2639, 0.0982, 0.8156], ["O", "2i", 0.3388, 0.749, 0.335], ["O", "2i", 0.3895, 0.1972, 0.3988]], "relaxed_in": "r²SCAN", "before_relaxation": {"source": "a guess, made by putting other elements into another crystal's structure, and relaxing or resizing it with learned potentials", "space_group": "P-1", "cell": {"a": 5.549, "b": 5.84, "c": 9.665, "alpha": 88.93, "beta": 82.02, "gamma": 79.51}, "sites": [["Ag", "2i", 0.1002, 0.53, 0.2214], ["U", "1a", 0, 0, 0], ["U", "1h", 0.5, 0.5, 0.5], ["As", "2i", 0.4345, 0.9983, 0.2622], ["O", "2i", 0.1744, 0.703, 0.008], ["O", "2i", 0.1973, 0.5274, 0.606], ["O", "2i", 0.2348, 0.1179, 0.1504], ["O", "2i", 0.2754, 0.0849, 0.8222], ["O", "2i", 0.3391, 0.7616, 0.3403], ["O", "2i", 0.4184, 0.2083, 0.3822]]}}, "values": {"formation_energy_eV_per_atom": -2.024, "energy_above_hull_meV_per_atom": 0, "cohesive_energy_eV_per_atom": 5.16, "band_gap_eV": 1.72, "gap_is_direct": false, "least_direct_gap_eV": 1.73, "density_g_per_cm3": 5.84, "volume_Å3_per_atom": 16.32, "magnetic_order": "none", "formation_energy_with_spin_orbit_eV_per_atom": -2.037, "band_gap_with_spin_orbit_eV": 1.52, "least_direct_gap_with_spin_orbit_eV": 1.53, "dimensions_of_bonding": 3, "is_polar": false, "nearest_neighbours_Å": {"As–O": 1.68, "U–O": 1.8, "Ag–O": 2.32}, "neighbours": {"Ag": "5 O at 2.32 to 2.67 Å [distorted AgO₅ square pyramid; 2 more O at 3.05 to 3.08 Å]", "U1 and U2": "6 O (2 at 1.80 to 1.82 and 4 at 2.23 to 2.33 Å, the nearest two 180° apart) [UO₆ octahedron, uneven bonds]", "As": "4 O (1 at 1.68 and 3 at 1.69 Å) [AsO₄ tetrahedron]", "O1 and O2": "1 U at 1.80 to 1.82 Å and 1 Ag at 2.32 to 2.40 Å", "O3, O4 and O5": "1 As at 1.69 Å, 1 U at 2.27 to 2.33 Å and 1 Ag at 2.42 to 2.67 Å", "O6": "1 As at 1.68 Å and 1 U at 2.23 Å"}, "shortest_distances_of_other_pairs_Å": {"Ag–U": 3.46}, "lowest_mixture_of_other_formulas": [{"formula": "Ag3UAs3O12", "space_group": "P2_1/c", "share_of_atoms": 0.704, "formation_energy_eV_per_atom": -1.467, "structure_is_from": "the Materials Project"}, {"formula": "UO3", "space_group": "I4/mmm", "share_of_atoms": 0.296, "formation_energy_eV_per_atom": -3.24, "structure_is_from": "our own calculations"}], "energy_above_that_mixture_meV_per_atom": -31}, "notes_on_the_results": {"notes": ["Through its 5 O, Ag shares an edge with 1 U, and corners with 3 U and 3 As. Through its 6 O, U1 shares edges with 2 Ag, and corners with 2 Ag and 4 As. Through its 6 O, U2 shares corners with 4 Ag and 4 As. Through its 4 O, As shares corners with 3 Ag and 4 U.", "The formation energy is relative to fcc Ag, α-U, black As (not its usual form) and O₂ molecules.", "No moments survive from a start with parallel spins.", "The band gap is indirect, from the zone-boundary point k = (0, 0.5, 0) to the zone-boundary point k = (0.5, 0, 0.5). The least direct gap lies at the zone-boundary point k = (0, 0.5, 0). Here k is in the reciprocal axes of the conventional cell."]}, "run_times": {"relaxation_and_ground_state": ["The learned potential PET-OMat, first guess at the structure, which DFT may not use (18 atoms): 11 s on 4 vCPUs (Intel Xeon).", "r²SCAN single point, 2 runs (18 atoms): 9 s (32 k-points, spin-polarised) and 22 s (140 k-points) on 16 vCPUs (Intel Xeon).", "r²SCAN single point (18 atoms, 24 k-points): 17 s on 4 vCPUs (Intel Xeon).", "r²SCAN relaxation, 2 runs (18 atoms, 32 k-points): 11 s (2 steps) and 2.0 min (18 steps) on 16 vCPUs (Intel Xeon).", "r²SCAN single point with band energies, 2 runs (18 atoms, 32 k-points): 11 s (bands at 66 k-points) and 24 s (bands at 143 k-points) on 16 vCPUs (Intel Xeon).", "r²SCAN single point with band energies (18 atoms, 32 k-points, bands at 15 k-points): 23 s on 4 vCPUs (Intel Xeon).", "r²SCAN+SOC single point with band energies, 2 runs (18 atoms, 24 k-points): 13 s (bands at 13 k-points) and 13 s (with a search for the band edges over many further k-points) on 16 vCPUs (Intel Xeon).", "Together these used 63 vCPU-minutes."]}}